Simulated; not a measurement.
{"formula": "Y4CoPd3", "space_group": "Pmm2", "property": "magnetic ground state among collinear orders", "method": {"name": "r²SCAN", "program": "dft", "known_error": "On metals of V to Ni other than oxides and halides in our tests, it told rightly whether a magnet has a net moment or is an antiferromagnet in 82 of 96, made strong magnets' net moments 14% too large on average, and gave moments to 13 of 22 that have no magnetic order. Its competing phases and elements may have used any of our builds. Put on one zero, their energies agreed within 0.13 meV per atom in nine of ten, but about one magnetic run in fifty ended in another state."}, "notes": ["The moments are spins alone, and a site's is that within a sphere whose radius is about 0.4 of its atom's shortest bond.", "A label such as Y1 counts that element's sites, in the structure's order.", "r²SCAN puts the magnetic metals Cr, Fe and Co too low in energy beside many of their compounds, so one that has been made can seem unstable, most of all where that element is among its competing phases.", "Plain r²SCAN's moments in the antiferromagnetic metals that we tested were about right where the measured ones are large, but 1 to 2 μB too high where those are about 2 μB or less. Plain r²SCAN also gives moments, small or large, to many metals that have no magnetic order."], "caution": "Some of these results are doubtful; see the notes after them.", "values": {"magnetic_order": "antiferromagnetic", "kind_of_order_is_decided_in_this_method": true, "net_moment_μB_per_formula_unit": 0.0, "site_moments_μB": {"Y1": [0.16, -0.16], "Y2": [0.09, -0.09], "Y4": [0.07, -0.07], "Co": [1.37, -1.37]}, "list_of_orders": [{"order": "the ground state's order (spins opposed in none of the Co–Co pairs at 3.73 Å, none at 4.49 Å and all at 10.43 Å)", "energy_meV_per_magnetic_atom": -5.8}, {"order": "spins opposed in none of the Co–Co pairs at 3.73 Å, half at 4.49 Å and none at 10.43 Å", "energy_meV_per_magnetic_atom": -5.1}, {"order": "spins opposed in none of the Co–Co pairs at 3.73 Å, all at 4.49 Å and all at 10.43 Å", "energy_meV_per_magnetic_atom": -3.8}, {"order": "spins opposed in none of the Co–Co pairs at 3.73 Å, all at 4.49 Å and half at 10.43 Å", "energy_meV_per_magnetic_atom": -0.4}, {"order": "parallel spins", "energy_meV_per_magnetic_atom": 0}, {"order": "spins opposed in all of the Co–Co pairs at 3.73 Å, none at 4.49 Å and none at 10.43 Å", "energy_meV_per_magnetic_atom": 62}]}, "structure": {"cell": {"a": 3.735, "b": 4.505, "c": 10.394}, "sites": [["Y", "1a", 0, 0, 0], ["Y", "1b", 0, 0.5, 0.2696], ["Y", "1c", 0.5, 0, 0.4992], ["Y", "1d", 0.5, 0.5, 0.7839], ["Pd", "1a", 0, 0, 0.7191], ["Pd", "1b", 0, 0.5, 0.5517], ["Pd", "1c", 0.5, 0, 0.2176], ["Co", "1d", 0.5, 0.5, 0.058]], "relaxed_in": "r²SCAN", "starting_structure": "a guess, made by putting other elements into a known structure and scaling its cell"}, "ground_state": {"method": "r²SCAN", "program": "dft", "energy_above_hull_meV_per_atom": 47}, "notes_on_the_results": {"notes": ["By their coarse meshes of k-points, the list's energies can be several meV off.", "Spins are parallel out to 9.75 Å, and opposed in all of the Co–Co pairs at 10.39 Å and in all at 11.05 Å. The spins form alternating (001) layers, 10.4 Å apart.", "This is the lowest state found from 14 collinear starts. The list's distances and energies, per Co, are from rougher runs with fewer k-points, on the structure relaxed from parallel spins. With the two compared states relaxed and with the full k-points, this state lies 7.2 meV per Co below parallel spins. The list leaves out further states, from +7.3 up."]}}